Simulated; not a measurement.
{"material": "amorphous SiO₂/largely crystalline HfO₂ with an oxide layer of 75% Ge and 25% Dy", "family": "dipole layers between amorphous silica and largely crystalline hafnia", "design": {"dopant": "Dy", "codopant": "Ge", "share": 75}, "added_cations_1e14_per_cm2": {"Dy": 1.81, "Ge": 5.44}, "method": "Learned potentials made this structure. NEP89 quenched the two films, and PET-MAD relaxed them, and then, with every mass set to 25 u, melted the middle of the stack at 5000 K, held it at 3200 K for 4.5 ps, cooled it to 1400 K in 9 ps and then to 100 K, and relaxed it. r²SCAN in our DFT code at 500 eV (PAW, Γ point, dipole correction) then relaxed it for up to 12 steps, towards 0.12 eV/Å. Atoms tagged 0 stayed where the potentials put them, and those tagged 2 moved as one body. The undoped stacks' and crystalline oxides' values were calculated beforehand in our DFT code, with the same PAW files. A threshold shift is the vacuum step of a blank, which is the same stack with a layer of HfO₂, less this stack's. The learned potential is poor for open 4f shells, so it melted Y in place of Dy, and only the DFT relaxation tells the two apart. There Dy is trivalent, with its 4f electrons held in the core, so their levels are left out of the gap.", "check_against_measurements": "This method missed its check: for six elements, differences between mean shifts were 0.32 V off, where 0.25 was allowed and predicting no change gives 0.44. That supports a large change's direction, and not its size. The other quantities are unchecked. Measured with Dy alone, in other stacks: about −0.25 V from a 1 nm cap, of which an unknown share reached the interface (Van Elshocht et al., Journal of Vacuum Science and Technology B 27, 209, 2009). No measured shift was compared for Ge.", "limits": "There is no silicon channel, gate metal or fixed charge, and the layer was put at the interface by hand. The potentials have no explicit long-range electrostatics. PET-MAD's energies favour large dipoles more than r²SCAN's do, so it probably exaggerates differences between layers. The slab's free faces can set its gap. The melt's height is fixed by an assumed volume for each oxide, which the added thickness mostly repeats.", "note": "This is one small glass. Its step scatters from glass to glass by 0.6 to 1.2 V, depending on the layer, so only the mean of many is a prediction. A state's shares are as our DFT code divides it among the atoms, and another division would give other shares.", "caution": "Some of these results are doubtful; see the notes after them.", "zero_of_the_shifts": "The blank only adds HfO₂ to HfO₂, which should shift nothing, yet its vacuum step lies 0.26 ± 0.05 V from that of the stack with no layer, for an unknown cause. So the zero of these shifts is unsure by about that much, and those from the blank were mostly more negative than the measured ones. This layer's mean shift is negative from the blank and positive from the stack with no layer, so the calculation doesn't show which way it moves a threshold.", "threshold_shift_of_all_cells_V": {"mean": -0.14, "standard_error": 0.072, "cells": 127, "mean_from_the_stack_with_no_layer": 0.128}, "r2SCAN": {"vacuum_step_hafnia_less_silica_eV": -1.243, "slab_gap_eV": 3.97, "highest_filled_state_shares": {"O": 0.96, "Si": 0.0, "Hf": 0.03, "Dy": 0.0, "Ge": 0.01}, "lowest_empty_state_shares": {"O": 0.59, "Si": 0.01, "Hf": 0.16, "Dy": 0.02, "Ge": 0.22}, "threshold_shift_V": -0.684, "largest_force_left_eV_per_angstrom": 0.101, "dopants": {"Dy": {"effective_coordination_number": 4.25, "oxygen_bond_angstrom": 2.203, "share_of_its_oxygens_on_Si": 0.67, "share_of_its_oxygens_on_Hf": 0.22}, "Ge": {"effective_coordination_number": 4.46, "oxygen_bond_angstrom": 1.811, "share_of_its_oxygens_on_Si": 0.12, "share_of_its_oxygens_on_Hf": 0.84}}, "Si_O_Si_bridges": 43, "oxygens_on_one_Si": 10, "O_O_bonds": 0}, "structure_from_the_learned_potentials": {"cell_angstrom": [10.5, 10.5, 29.0], "elements": "O O O O Si O O Si Si Si O O Si O O O O Si Si O O O O O Si Si O Si O O O O O Si Si Si O Si Si Si Si O O O O O O Si O O O O O O O O O O Si Si Si O O Si O O Si O O O Si O O O O O Hf O O Hf O O O O Hf O O O O O O O Hf O Hf O Hf O O Hf O O Hf Hf Hf Hf O Hf Hf O O Hf O O Hf O O O O O O Hf Hf O Hf O O O O O Hf Hf Hf O O Hf O Hf O O Hf O O O O Dy O O Ge O O O O O Ge O O Ge Ge O O O O Dy Ge O Ge", "tags": "10110100000110001001000101100101011111111000110110010101111011101001000121111222212212211111221112221112111221121212212121112112121222221221122211111111111111111111111", "positions_angstrom": [[3.367, 8.134, 15.118], [8.428, 9.501, 7.486], [1.238, 2.698, 9.666], [1.308, 9.279, 15.182], [6.46, 1.243, 6.01], [6.627, 4.226, 12.062], [7.334, 5.438, 5.727], [0.918, 10.482, 6.524], [5.293, 10.36, 8.254], [8.407, 6.592, 6.185], [3.147, 2.494, 6.093], [2.735, 3.644, 14.7], [6.485, 8.074, 11.081], [2.041, 4.934, 6.063], [6.105, 4.55, 7.976], [6.341, 0.931, 7.602], [5.278, 0.078, 9.857], [0.314, 2.493, 8.337], [7.405, 8.448, 8.182], [1.822, 9.898, 10.38], [0.814, 1.424, 7.246], [8.409, 8.034, 5.355], [5.873, 8.886, 7.793], [4.669, 5.318, 10.087], [0.693, 5.272, 6.931], [6.338, 0.37, 11.038], [4.222, 3.423, 12.674], [3.574, 0.929, 6.138], [9.287, 2.164, 8.73], [5.254, 2.93, 10.078], [3.861, 0.274, 7.614], [5.953, 1.566, 12.136], [2.281, 0.068, 5.626], [0.625, 9.384, 9.381], [2.691, 9.224, 16.192], [2.046, 8.146, 14.096], [6.462, 5.782, 14.209], [1.021, 6.419, 9.751], [9.191, 1.339, 10.117], [7.33, 5.529, 12.826], [1.783, 10.271, 11.972], [7.872, 6.982, 7.677], [10.147, 10.115, 5.575], [5.003, 0.852, 5.34], [6.465, 9.513, 11.921], [0.222, 7.858, 9.835], [0.218, 3.897, 7.596], [5.486, 3.148, 11.692], [0.318, 0.029, 12.671], [9.927, 5.966, 6.16], [1.153, 6.205, 8.158], [4.96, 7.787, 10.626], [7.592, 0.254, 5.349], [2.366, 8.946, 12.736], [3.555, 4.084, 8.104], [7.695, 0.93, 10.439], [4.012, 6.256, 12.523], [8.854, 5.24, 13.177], [0.539, 3.487, 10.936], [6.264, 4.364, 6.345], [3.985, 6.512, 10.952], [9.966, 10.445, 9.813], [2.472, 6.686, 10.4], [4.898, 4.13, 9.017], [9.735, 2.469, 11.195], [6.743, 2.852, 5.895], [3.355, 4.049, 6.478], [0.314, 5.086, 10.455], [0.94, 9.397, 7.728], [4.732, 4.597, 5.789], [8.635, 9.6, 5.877], [7.433, 8.424, 9.799], [4.541, 9.485, 21.845], [8.69, 4.744, 16.253], [0.195, 9.786, 18.653], [8.361, 4.183, 20.009], [10.212, 0.598, 14.457], [7.31, 0.739, 23.604], [2.012, 9.483, 21.639], [0.77, 2.485, 23.227], [7.31, 7.741, 23.616], [6.823, 2.838, 15.008], [7.31, 4.234, 23.611], [4.866, 4.239, 23.653], [6.211, 1.1, 14.374], [4.866, 7.733, 23.656], [4.545, 2.487, 21.84], [8.37, 7.8, 20.047], [8.642, 1.078, 19.86], [5.316, 4.912, 16.441], [3.435, 6.084, 18.076], [5.432, 7.488, 16.872], [6.015, 2.486, 23.233], [9.788, 9.485, 21.848], [4.311, 0.81, 18.204], [8.049, 6.492, 17.904], [6.856, 6.38, 16.185], [4.868, 0.738, 23.656], [7.261, 5.994, 21.656], [6.013, 9.485, 23.237], [3.016, 0.488, 19.698], [0.636, 7.538, 19.624], [9.614, 0.88, 18.083], [0.765, 5.986, 23.229], [7.076, 2.522, 19.472], [1.906, 9.258, 19.554], [0.444, 4.881, 18.685], [3.427, 7.736, 22.124], [6.009, 5.986, 23.237], [10.427, 6.93, 16.897], [1.542, 1.584, 14.787], [8.674, 7.737, 22.138], [9.563, 2.509, 14.793], [7.26, 9.487, 21.651], [7.263, 5.879, 19.638], [4.544, 5.988, 21.837], [10.122, 4.239, 23.658], [8.036, 9.496, 18.012], [2.063, 7.739, 23.603], [0.535, 1.954, 17.307], [9.79, 5.989, 21.843], [1.974, 5.87, 19.549], [6.708, 9.331, 19.579], [6.021, 0.722, 19.718], [3.43, 4.237, 22.121], [5.811, 7.388, 19.526], [2.601, 8.51, 17.667], [2.017, 2.488, 21.639], [3.23, 7.715, 19.97], [2.063, 4.233, 23.596], [4.38, 4.183, 18.076], [3.432, 0.736, 22.122], [8.678, 4.238, 22.136], [10.123, 0.737, 23.656], [9.792, 2.489, 21.844], [0.768, 9.483, 23.228], [0.824, 4.34, 16.024], [8.68, 0.737, 22.133], [2.063, 0.734, 23.592], [5.938, 4.437, 19.361], [9.586, 7.99, 18.388], [2.014, 5.992, 21.643], [10.121, 7.734, 23.66], [7.265, 2.492, 21.65], [8.182, 2.326, 17.52], [0.328, 4.834, 13.836], [8.116, 0.118, 14.243], [5.492, 2.428, 18.071], [2.998, 2.22, 13.562], [1.286, 3.583, 12.352], [3.315, 0.137, 16.569], [1.412, 6.7, 13.956], [9.48, 10.37, 16.264], [7.85, 8.019, 15.534], [1.737, 2.738, 16.209], [7.13, 6.86, 11.903], [3.093, 2.76, 17.333], [7.82, 9.685, 15.93], [8.301, 3.045, 15.889], [3.218, 4.337, 19.935], [4.934, 9.389, 18.508], [4.307, 1.341, 14.358], [6.302, 0.068, 16.087], [4.257, 5.243, 14.318], [10.261, 5.221, 17.133], [2.673, 1.115, 12.203], [4.391, 7.642, 18.325]]}, "structure_after_r2SCAN": {"cell_angstrom": [10.5, 10.5, 29.0], "elements": "O O O O Si O O Si Si Si O O Si O O O O Si Si O O O O O Si Si O Si O O O O O Si Si Si O Si Si Si Si O O O O O O Si O O O O O O O O O O Si Si Si O O Si O O Si O O O Si O O O O O Hf O O Hf O O O O Hf O O O O O O O Hf O Hf O Hf O O Hf O O Hf Hf Hf Hf O Hf Hf O O Hf O O Hf O O O O O O Hf Hf O Hf O O O O O Hf Hf Hf O O Hf O Hf O O Hf O O O O Dy O O Ge O O O O O Ge O O Ge Ge O O O O Dy Ge O Ge", "tags": "10110100000110001001000101100101011111111000110110010101111011101001000121111222212212211111221112221112111221121212212121112112121222221221122211111111111111111111111", "positions_angstrom": [[3.378, 7.922, 14.939], [8.428, 9.501, 7.486], [1.263, 2.681, 9.642], [1.336, 9.111, 15.008], [6.46, 1.243, 6.01], [6.675, 4.142, 11.895], [7.334, 5.438, 5.727], [0.918, 10.482, 6.524], [5.293, 10.36, 8.254], [8.407, 6.592, 6.185], [3.147, 2.494, 6.093], [2.798, 3.486, 14.656], [6.497, 8.032, 11.07], [2.041, 4.934, 6.063], [6.105, 4.55, 7.976], [6.341, 0.931, 7.602], [5.282, 0.047, 9.853], [0.314, 2.493, 8.337], [7.405, 8.448, 8.182], [1.886, 9.848, 10.271], [0.814, 1.424, 7.246], [8.409, 8.034, 5.355], [5.873, 8.886, 7.793], [4.676, 5.293, 10.101], [0.693, 5.272, 6.931], [6.368, 0.311, 11.004], [4.262, 3.358, 12.627], [3.574, 0.929, 6.138], [9.287, 2.164, 8.73], [5.228, 2.883, 10.018], [3.861, 0.274, 7.614], [5.976, 1.513, 12.071], [2.281, 0.068, 5.626], [0.633, 9.352, 9.356], [2.702, 8.999, 16.019], [2.082, 8.004, 13.896], [6.46, 5.589, 14.07], [1.03, 6.404, 9.752], [9.217, 1.309, 10.102], [7.35, 5.417, 12.699], [1.844, 10.2, 11.86], [7.872, 6.982, 7.677], [10.147, 10.115, 5.575], [5.003, 0.852, 5.34], [6.464, 9.469, 11.92], [0.222, 7.837, 9.842], [0.218, 3.897, 7.596], [5.502, 3.076, 11.623], [0.369, -0.101, 12.543], [9.927, 5.966, 6.16], [1.153, 6.205, 8.158], [4.973, 7.759, 10.616], [7.592, 0.254, 5.349], [2.458, 8.874, 12.595], [3.555, 4.084, 8.104], [7.729, 0.866, 10.421], [4.0, 6.233, 12.511], [8.872, 5.131, 13.038], [0.569, 3.457, 10.912], [6.264, 4.364, 6.345], [3.988, 6.495, 10.946], [9.998, 10.428, 9.793], [2.487, 6.681, 10.376], [4.898, 4.13, 9.017], [9.773, 2.429, 11.184], [6.743, 2.852, 5.895], [3.355, 4.049, 6.478], [0.344, 5.061, 10.456], [0.94, 9.397, 7.728], [4.732, 4.597, 5.789], [8.635, 9.6, 5.877], [7.441, 8.427, 9.798], [4.519, 9.198, 21.647], [8.668, 4.502, 16.071], [0.204, 9.535, 18.481], [8.355, 3.895, 19.81], [10.236, 0.411, 14.329], [7.288, 0.451, 23.406], [1.99, 9.196, 21.44], [0.748, 2.198, 23.029], [7.287, 7.454, 23.418], [6.802, 2.594, 14.847], [7.287, 3.946, 23.413], [4.844, 3.952, 23.455], [6.19, 0.853, 14.244], [4.844, 7.446, 23.458], [4.523, 2.2, 21.642], [8.354, 7.519, 19.854], [8.631, 0.791, 19.683], [5.381, 4.678, 16.319], [3.407, 5.813, 17.855], [5.404, 7.251, 16.644], [5.993, 2.198, 23.035], [9.766, 9.197, 21.65], [4.327, 0.553, 18.045], [8.071, 6.214, 17.73], [6.883, 6.166, 16.023], [4.846, 0.45, 23.458], [7.239, 5.706, 21.457], [5.991, 9.198, 23.038], [3.027, 0.213, 19.537], [0.636, 7.283, 19.443], [9.634, 0.636, 17.922], [0.742, 5.698, 23.031], [7.071, 2.242, 19.284], [1.911, 8.997, 19.365], [0.385, 4.639, 18.54], [3.405, 7.448, 21.926], [5.987, 5.699, 23.038], [10.412, 6.686, 16.714], [1.552, 1.441, 14.635], [8.652, 7.45, 21.94], [9.56, 2.302, 14.635], [7.237, 9.2, 21.453], [7.26, 5.585, 19.452], [4.522, 5.7, 21.638], [10.1, 3.952, 23.46], [8.034, 9.228, 17.835], [2.041, 7.451, 23.404], [0.534, 1.706, 17.117], [9.768, 5.702, 21.645], [1.963, 5.604, 19.358], [6.698, 9.048, 19.384], [6.015, 0.438, 19.522], [3.408, 3.949, 21.923], [5.802, 7.084, 19.292], [2.593, 8.247, 17.47], [1.994, 2.201, 21.44], [3.215, 7.429, 19.774], [2.041, 3.945, 23.398], [4.394, 3.923, 17.915], [3.41, 0.448, 21.924], [8.656, 3.95, 21.938], [10.101, 0.45, 23.458], [9.77, 2.202, 21.646], [0.746, 9.196, 23.03], [0.809, 4.13, 15.9], [8.658, 0.449, 21.935], [2.041, 0.446, 23.394], [5.926, 4.148, 19.222], [9.594, 7.744, 18.219], [1.992, 5.705, 21.445], [10.099, 7.446, 23.462], [7.243, 2.204, 21.452], [8.187, 2.061, 17.338], [0.314, 4.738, 13.761], [8.135, -0.084, 14.1], [5.505, 2.167, 17.884], [3.029, 2.11, 13.469], [1.348, 3.523, 12.308], [3.33, -0.099, 16.413], [1.377, 6.596, 13.739], [9.498, 10.123, 16.112], [7.872, 7.79, 15.349], [1.744, 2.549, 16.076], [7.15, 6.798, 11.848], [3.081, 2.513, 17.22], [7.839, 9.457, 15.753], [8.282, 2.799, 15.716], [3.206, 4.08, 19.742], [4.917, 9.112, 18.345], [4.301, 1.14, 14.214], [6.308, -0.186, 15.951], [4.238, 5.143, 14.279], [10.205, 4.984, 16.99], [2.697, 1.065, 12.072], [4.378, 7.371, 18.109]]}, "notes_on_the_results": {"known_limit": "Where our DFT code holds a lanthanide's 4f shell in the core, it uses pslibrary's PAW files with an added f projector. That projector was set by agreement with VASP, so a repeat in VASP isn't wholly independent. "}, "run_times": ["melt and quench of 2 cells with the learned potential PET-MAD, 64 runs (167 atoms): 2,056 to 4,812 s each on 4 vCPUs (AMD EPYC, Intel Xeon).", "r²SCAN relaxation in our DFT code, 127 runs (167 atoms): 103 to 2,742 s each on 16 vCPUs (AMD EPYC, Intel Xeon).", "HSE06 single point in our DFT code, 4 runs (167 atoms): 572 to 2,752 s each on 16 vCPUs (AMD EPYC, Intel Xeon)."]}